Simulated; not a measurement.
{"formula": "Pd6In2B", "space_group": "P4/mmm", "property": "orbital make-up of the electronic states", "method": {"name": "r²SCAN, with Löwdin's projections of the states", "program": "our DFT code", "known_error": "In our tests on 61 crystals, our DFT code and VASP agreed within 0.05 eV on a centre and 1 point on a share nine times in ten, but another choice of orbitals often changes a share by 10 to 60% of itself, and typically moves a centre by 0.1 eV, or by 0.3 for an early metal's d and 0.7 for a metal's p."}, "notes": ["Our DFT code projects the states on free atoms' orbitals, made orthogonal by Löwdin's method, and our own script averages over energy, so counts and shares are approximate.", "A shell's centre is the mean energy of the middle 80% of its filled states, over all its element's atoms, and its marks are the means around their 10% and 90% points. Its count includes its share of the bonds, so a formally empty shell has one too.", "Energies are from the Fermi level, and states are counted down to −12 eV, or −17 for In 5s, In 5p and B 2p. A shell may have gaps between its marks, so its centre is a mean and needn't be a level. Weight in a distant band can pull a mark far out, and the centre too.", "Densities of states are of both spins, and are converged to about 5%, except beside narrow peaks and in dips. Those at the Fermi level are averaged over about 0.1 eV, so beside a steep edge they take in its tail.", "The rest of the states lies in shells that aren't named, such as most elements' outer s, or in no orbital, as between the atoms. Most metals' empty p shells aren't projected on, so their neighbours' counts and shares take in part of that weight.", "These states are calculated without spin–orbit coupling, which would split In 5p."], "structure": {"cell": {"a": 4.198, "c": 7.809}, "sites": [["Pd", "2e", 0, 0.5, 0.5], ["Pd", "2f", 0, 0.5, 0], ["Pd", "2g", 0, 0, 0.2593], ["In", "2h", 0.5, 0.5, 0.2633], ["B", "1a", 0, 0, 0]], "relaxed_in": "r²SCAN", "starting_structure": "a calculated one, made by putting other elements into a structure from the Materials Project or the Crystallography Open Database and relaxing it with the learned potential PET-OMat"}, "values": {"filled_shells": {"Pd 4d": {"electrons_per_atom": 9.3, "centre_eV": -3.41, "lower_mark_eV": -5.6, "upper_mark_eV": -1.7}, "In 5s": {"electrons_per_atom": 1.1, "centre_eV": -6.27, "lower_mark_eV": -8.0, "upper_mark_eV": -1.3}, "In 5p": {"electrons_per_atom": 1.9, "centre_eV": -3.89, "lower_mark_eV": -6.4, "upper_mark_eV": -1.0}, "B 2p": {"electrons_per_atom": 2.3, "centre_eV": -5.59, "lower_mark_eV": -7.3, "upper_mark_eV": -1.9}}, "states_at_the_fermi_level_per_eV_per_atom": 0.38, "mean_states_per_eV_per_atom_in_ranges_from_the_fermi_level": {"−1.5 to 0 eV": 0.43, "−0.3 to 0 eV": 0.23, "0 to 0.3 eV": 0.46, "0 to 1.5 eV": 0.37}, "shares_at_the_fermi_level_percent": {"Pd 4d": 53, "In 5p": 26, "B 2p": 9, "In 5s": 2, "the rest": 10}, "states_at_the_fermi_level_per_eV_per_atom_of_its_element": {"Pd 4d": 0.3, "In 5s": 0.03, "In 5p": 0.45, "B 2p": 0.31}}, "ground_state": {"method": "r²SCAN", "program": "our DFT code", "energy_above_hull_meV_per_atom": 61, "magnetic_order": "none"}, "notes_on_the_results": {"notes": ["Within 1.5 eV of the Fermi level the density of states, per eV and atom and averaged over about 0.1 eV, is highest (1.12) at the lower end of that range. Within 1.5 eV of the Fermi level it is lowest (0.14) at −0.35 eV.", "The remaining notes are on the crystal's structure and ground state.", "The crystal lies 61 meV per atom above another structure of this formula, one from Alexandria in space group Fm-3m."]}, "run_times": {"this_property": ["Our DFT code, r²SCAN single point with density of states (9 atoms, 405 k-points, 2,304-point k-mesh for the density of states): 17 s on 16 vCPUs (AMD EPYC)."]}}